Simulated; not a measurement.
{"formula": "Sn2WF8", "space_group": "C2/m", "property": "Bader charges", "method": {"name": "r²SCAN+U+rVV10 (U = 3 eV on W), with Bader's analysis of the density", "program": "our DFT code", "known_error": "In our tests on over 100 crystals, our DFT code's and VASP's mean charges of an element differed by 0.01 e in the median, and by about 0.3 e at most, in perchlorates, where our DFT code's match a calculation with all the electrons."}, "notes": ["A Bader charge is not an oxidation state: in a salt it's usually smaller, and in an alloy it also counts how the atoms share the space.", "Our own script averages the atoms' charges, and gives any maximum of the density on a bond between two like atoms of a non-metal or metalloid to those atoms.", "The values leave out spin–orbit coupling.", "The remaining notes are on the crystal's structure and ground state.", "The magnetic orders were compared without spin–orbit coupling, which is strong on W, and can change which is lowest.", "r²SCAN+U+rVV10 can choose the wrong magnetic order, or give one to a crystal that really has none."], "caution": "The crystal's structure or ground state is in some doubt; see the notes after the results.", "structure": {"cell": {"a": 9.408, "b": 7.469, "c": 5.381, "beta": 106.75}, "sites": [["Sn", "4i", 0.3607, 0, 0.6983], ["W", "2a", 0, 0, 0], ["F", "4i", 0.118, 0, 0.7549], ["F", "4i", 0.3948, 0, 0.1004], ["F", "8j", 0.1236, 0.1962, 0.2049]], "relaxed_in": "r²SCAN+U+rVV10 (U = 3 eV on W)", "starting_structure": "a calculated one from the Alexandria database"}, "values": {"mean_charges_e": {"Sn": 1.66, "W": 2.77, "F": -0.76}, "mean_basin_volumes_Å3": {"Sn": 22.2, "W": 11.3, "F": 15.5}}, "ground_state": {"method": "r²SCAN+U+rVV10", "program": "our DFT code", "energy_above_hull_meV_per_atom": 9, "magnetic_order": "ferromagnetic", "kind_of_order_is_decided_in_this_method": false}, "notes_on_the_results": {"notes": ["The remaining notes are on the crystal's structure and ground state.", "The lowest calculated mixture of competing phases rests on the fitted energy of W, with which that metal's compounds are usually off by 0.1 eV for each of its atoms, and seldom by over 0.3. Alloys and other metal-rich compounds of W are left out in r²SCAN+U+rVV10, and one of them might lower the mixture.", "The magnetic order is undecided, since the lowest states are too close to rank with confidence.", "The gap depends on the order: in r²SCAN+U+rVV10 and on the same k-points, another state, with opposed spins and no net moment, has a gap that is 0.09 eV wider.", "The gap in r²SCAN+U+rVV10 may be too narrow, but a U on Mo or W can also open a gap in a crystal that is really a metal."]}, "run_times": {"this_property": ["Our DFT code, r²SCAN+U+rVV10 single point with Bader charges (11 atoms, 216 k-points, spin-polarised): 20 s on 16 vCPUs (AMD EPYC)."]}}